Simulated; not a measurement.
{"formula": "CsLiPaTe4", "space_group": "P2_1/m", "property": "band gap", "method": {"name": "HSE06, without phonons or spin–orbit coupling, but for the values that name the coupling", "program": "dft", "known_error": "In our tests HSE06 closed several narrow gaps, of up to 0.3 eV, and an optical one of 0.75 eV. A zero can also be false where the real crystal has a lower symmetry."}, "notes": ["The calculation keeps the crystal's symmetry, so it could miss a gap that needs orbitals or charges to order, or atoms to pair.", "The remaining notes are on the crystal's structure and ground state.", "Few compounds of Pa have been made, so a missing competing phase is likelier than usual.", "DFT can miss strong correlation in the 5f bands of protactinium, so the real states at the Fermi level may be quite different."], "structure": {"cell": {"a": 7.683, "b": 6.258, "c": 10.449, "beta": 109.13}, "sites": [["Cs", "2e", 0.2121, 0.25, 0.0486], ["Li", "2e", 0.7359, 0.25, 0.6815], ["Pa", "2e", 0.2716, 0.25, 0.5606], ["Te", "2e", 0.5306, 0.25, 0.8387], ["Te", "2e", 0.5615, 0.25, 0.4153], ["Te", "4f", 0.0209, 0.5084, 0.6895]], "relaxed_in": "r²SCAN+rVV10", "starting_structure": "a calculated one from the Alexandria database"}, "values": {"band_gap_eV": 0.0, "band_gap_with_spin_orbit_eV": 0.0}, "ground_state": {"method": "r²SCAN+rVV10", "program": "dft", "energy_above_hull_meV_per_atom": 56, "band_gap_eV": 0.0, "band_gap_with_spin_orbit_eV": 0.0, "magnetic_order": "none"}, "notes_on_the_results": {"notes": ["When HSE06 is made self-consistent with spin–orbit coupling, there is still no gap.", "The remaining notes are on the crystal's structure and ground state.", "Spin–orbit coupling takes the ground state's density of states at the Fermi level from 0.16 to 0.26 per eV per atom."]}, "run_times": {"this_property": ["HSE06 single point with band energies (14 atoms, 36 k-points, bands at 10 k-points): 2.8 min on 32 vCPUs (AMD EPYC).", "HSE06 single point (14 atoms, 36 k-points): 96 s on 32 vCPUs (AMD EPYC).", "r²SCAN+SOC single point with band energies (14 atoms, 72 k-points, with a search for the band edges over many further k-points): 38 s on 16 vCPUs (Intel Xeon).", "HSE06+SOC single point with band energies (14 atoms, 36 k-points, bands at 1 k-point): 63 min on 16 vCPUs (AMD EPYC).", "r²SCAN single point (14 atoms, 24 k-points): 9 s on 4 vCPUs (AMD EPYC).", "r²SCAN single point (14 atoms, 192 k-points): 30 s on 16 vCPUs (Intel Xeon).", "r²SCAN single point with band energies (14 atoms, 96 k-points, bands at 176 k-points): 15 s on 16 vCPUs (AMD EPYC).", "Together these used 19 vCPU-hours."]}}